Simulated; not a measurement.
{"formula": "RbKSrCl4", "space_group": "I4mm", "property": "band gap", "method": {"name": "HSE06, without phonons or spin–orbit coupling, but for the values that name the coupling", "program": "dft"}, "notes": ["Coordinates of k are in the reciprocal axes of the conventional cell."], "values": {"band_gap_eV": 5.88, "gap_type": "indirect", "valence_top_at": "zone-boundary point k = (0.5, 0.5, 0)", "conduction_bottom_at": "Γ", "least_direct_gap_eV": 5.97, "least_direct_gap_at": "Γ", "band_gap_with_spin_orbit_eV": 5.88}, "structure": {"cell": {"a": 5.549, "c": 16.271}, "sites": [["Rb", "2a", 0, 0, 0], ["K", "2a", 0, 0, 0.2779], ["Sr", "2a", 0, 0, 0.637], ["Cl", "2a", 0, 0, 0.4632], ["Cl", "2a", 0, 0, 0.8096], ["Cl", "4b", 0, 0.5, 0.1407]], "relaxed_in": "r²SCAN+rVV10", "starting_structure": "a calculated one from the Alexandria database"}, "ground_state": {"method": "r²SCAN+rVV10", "program": "dft", "energy_above_hull_meV_per_atom": 115, "band_gap_eV": 5.17, "magnetic_order": "none"}, "notes_on_the_results": {"notes": ["Spin–orbit coupling doesn't change the gap in r²SCAN on this structure, and so is taken not to change HSE06's."], "on_the_method": {"known_error": "In our tests on ten ionic halides to which it gave 4 to 6 eV, HSE06 was 1.1 to 2.6 eV narrower than the measured band gap."}}, "run_times": {"this_property": ["HSE06 single point with band energies (7 atoms, 32 k-points, bands at 2 k-points): 15 s on 16 vCPUs (Intel Xeon).", "r²SCAN single point, 2 runs (7 atoms): 10 s (32 k-points) and 13 s (147 k-points) on 4 vCPUs (Intel Xeon).", "r²SCAN single point with band energies, 3 runs (7 atoms, 32 k-points): from 12 s (bands at 10 k-points) to 23 s (bands at 51 k-points) on 4 vCPUs (Intel Xeon), summing to 48 s.", "r²SCAN+SOC single point with band energies (7 atoms, 32 k-points, with a search for the band edges over many further k-points): 17 s on 16 vCPUs (Intel Xeon).", "Together these used 13 vCPU-minutes.", "Of these, the runs added for a study of the band edges with spin–orbit coupling (methods run: r²SCAN, r²SCAN+SOC) used 9.3 vCPU-minutes.", "A calculation may also rest on runs that weren't added for it."]}}